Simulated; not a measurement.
{"material": "amorphous SiO₂/largely crystalline HfO₂ with an oxide layer of 75% Mg and 25% La", "family": "dipole layers between amorphous silica and largely crystalline hafnia", "design": {"dopant": "La", "codopant": "Mg", "share": 75}, "added_cations_1e14_per_cm2": {"La": 1.81, "Mg": 5.44}, "method": "Learned potentials made this structure. NEP89 quenched the two films, and PET-MAD relaxed them, and then, with every mass set to 25 u, melted the middle of the stack at 5000 K, held it at 3200 K for 4.5 ps, cooled it to 1400 K in 9 ps and then to 100 K, and relaxed it. r²SCAN at 500 eV (PAW, Γ point, dipole correction) then relaxed it for up to 12 steps, towards 0.12 eV/Å. Atoms tagged 0 stayed where the potentials put them, and those tagged 2 moved as one body. The undoped stacks' and crystalline oxides' values were calculated beforehand in the DFT code, with the same PAW files. A threshold shift is the vacuum step of a blank, which is the same stack with a layer of HfO₂, less this stack's.", "check_against_measurements": "This method missed its check: for six elements, differences between mean shifts were 0.32 V off, where 0.25 was allowed and predicting no change gives 0.44. That supports a large change's direction, and not its size. The other quantities are unchecked.", "limits": "There is no silicon channel, gate metal or fixed charge, and the layer was put at the interface by hand. The potentials have no explicit long-range electrostatics. PET-MAD's energies favour large dipoles more than r²SCAN's do, so it probably exaggerates differences between layers. The slab's free faces can set its gap. The melt's height is fixed by an assumed volume for each oxide, which the added thickness mostly repeats.", "note": "This is one small glass. Its step scatters from glass to glass by 0.6 to 1.2 V, depending on the layer, so only the mean of many is a prediction. A state's shares are as the DFT code divides it among the atoms, and another division would give other shares.", "zero_of_the_shifts": "The blank only adds HfO₂ to HfO₂, which should shift nothing, yet its vacuum step lies 0.26 ± 0.05 V from that of the stack with no layer, for an unknown cause. So the zero of these shifts is unsure by about that much, and those from the blank were mostly more negative than the measured ones.", "threshold_shift_of_all_cells_V": {"mean": -0.414, "standard_error": 0.083, "cells": 127, "mean_from_the_stack_with_no_layer": -0.152}, "r2SCAN": {"vacuum_step_hafnia_less_silica_eV": -1.002, "slab_gap_eV": 4.169, "highest_filled_state_shares": {"O": 0.9, "Si": 0.01, "Hf": 0.01, "Mg": 0.02, "La": 0.06}, "lowest_empty_state_shares": {"O": 0.45, "Si": 0.01, "Hf": 0.35, "Mg": 0.04, "La": 0.15}, "threshold_shift_V": -0.688, "largest_force_left_eV_per_angstrom": 0.087, "dopants": {"La": {"effective_coordination_number": 5.06, "oxygen_bond_angstrom": 2.416, "share_of_its_oxygens_on_Si": 0.73, "share_of_its_oxygens_on_Hf": 0.27}, "Mg": {"effective_coordination_number": 4.24, "oxygen_bond_angstrom": 2.05, "share_of_its_oxygens_on_Si": 0.5, "share_of_its_oxygens_on_Hf": 0.55}}, "Si_O_Si_bridges": 42, "oxygens_on_one_Si": 12, "O_O_bonds": 0}, "structure_from_the_learned_potentials": {"cell_angstrom": [10.5, 10.5, 28.0], "elements": "O O O O O O O O O Si O O Si Si O Si Si Si O O O O O O O Si O O O O O Si O O O O O O O O O O Si Si Si O Si O O O Si O O O Si Si O O Si Si Si O Si O Si Si O O Si O Si Si O Hf O O O O O O O Hf Hf O O O Hf Hf O Hf O O O Hf Hf O Hf O O O Hf O O O O O O Hf O O O O Hf O O Hf O Hf Hf O O O O Hf O Hf O O O O O Hf O Hf Hf O Hf Hf O Hf O Hf O O O O Mg O O O La La Mg O Mg Mg Mg O O Mg O", "tags": "10010001001010111010110111011000110111100011001000000010111011111011000022212112122111212112221111111212121121222111112212211211122222122122212211111111111111111", "positions_angstrom": [[0.808, 1.014, 9.87], [7.977, 2.748, 6.691], [0.426, 9.484, 7.274], [3.423, 9.234, 12.133], [2.584, 2.646, 5.564], [4.185, 0.449, 6.025], [9.515, 9.741, 5.087], [1.685, 5.551, 9.757], [2.039, 4.202, 7.59], [7.746, 1.691, 7.887], [0.2, 9.956, 11.873], [6.371, 1.012, 7.43], [4.184, 10.38, 11.217], [0.568, 9.525, 5.647], [4.528, 4.719, 13.214], [5.466, 5.575, 9.308], [1.22, 6.226, 11.16], [9.56, 9.828, 8.061], [5.959, 7.228, 9.326], [1.297, 8.131, 5.15], [8.408, 6.243, 9.912], [6.775, 2.316, 12.179], [8.597, 4.931, 5.45], [8.764, 8.007, 11.772], [7.511, 2.226, 9.437], [2.326, 1.345, 9.325], [0.085, 3.268, 6.062], [7.011, 5.708, 12.86], [5.334, 5.051, 10.827], [8.351, 9.051, 7.306], [9.152, 0.88, 7.891], [5.559, 10.349, 6.683], [3.314, 0.131, 9.857], [0.659, 7.672, 10.705], [2.138, 6.81, 7.326], [5.521, 9.559, 10.506], [9.37, 9.232, 9.592], [5.716, 2.318, 14.845], [9.018, 1.226, 11.239], [9.245, 4.48, 8.034], [2.243, 1.184, 7.716], [7.773, 6.522, 7.401], [5.455, 5.656, 12.342], [3.616, 7.731, 11.604], [9.147, 3.828, 6.525], [1.614, 5.299, 5.267], [6.973, 2.29, 13.82], [8.038, 7.598, 5.064], [1.598, 0.23, 5.314], [6.657, 4.666, 8.661], [1.607, 3.85, 6.072], [4.051, 5.562, 8.584], [10.165, 6.702, 6.43], [6.602, 9.758, 5.543], [7.98, 2.468, 11.019], [1.216, 6.734, 5.99], [4.37, 1.128, 12.138], [5.04, 7.218, 12.194], [4.955, 8.571, 9.309], [2.69, 1.112, 6.147], [7.398, 5.27, 14.45], [2.58, 6.58, 12.005], [10.021, 8.727, 11.096], [3.623, 7.885, 9.942], [0.112, 0.999, 11.344], [8.066, 5.465, 8.581], [2.845, 2.707, 9.934], [8.735, 3.805, 11.432], [8.619, 6.443, 6.028], [5.19, 9.317, 7.915], [2.451, 5.576, 8.338], [8.099, 9.102, 5.694], [5.626, 3.966, 21.118], [4.157, 7.466, 22.506], [2.861, 2.22, 22.881], [1.764, 4.018, 17.323], [5.303, 9.216, 22.931], [4.497, 3.894, 17.008], [4.792, 7.484, 17.223], [8.156, 3.968, 20.928], [9.833, 4.154, 17.257], [6.743, 5.716, 21.409], [1.492, 2.219, 21.406], [1.784, 2.161, 19.2], [9.539, 2.296, 18.978], [10.188, 9.217, 15.478], [1.494, 9.218, 21.404], [0.53, 5.772, 17.794], [0.054, 2.216, 22.932], [3.23, 0.447, 18.733], [8.137, 1.2, 14.095], [2.862, 9.221, 22.878], [2.86, 5.722, 22.88], [4.156, 0.466, 22.508], [8.404, 4.017, 18.802], [4.641, 0.596, 16.953], [3.19, 3.935, 18.765], [7.436, 9.275, 15.921], [1.78, 5.707, 19.305], [9.903, 7.624, 17.584], [8.785, 0.202, 15.694], [2.906, 7.468, 20.921], [1.981, 0.499, 16.995], [5.301, 5.716, 22.931], [7.037, 3.949, 17.372], [8.111, 5.719, 22.885], [6.958, 2.2, 19.289], [5.804, 2.279, 17.456], [0.376, 3.969, 21.119], [1.913, 7.382, 17.207], [0.377, 7.468, 21.118], [0.055, 9.218, 22.931], [9.407, 7.468, 22.511], [10.274, 1.874, 15.699], [4.347, 9.304, 18.923], [5.793, 5.71, 17.407], [6.969, 5.725, 19.293], [0.796, 9.174, 17.189], [4.155, 3.965, 22.509], [8.157, 0.468, 20.927], [7.424, 6.9, 17.139], [8.113, 2.22, 22.886], [8.158, 7.467, 20.927], [0.469, 2.37, 17.524], [4.281, 5.66, 18.904], [6.744, 2.218, 21.411], [7.366, 9.234, 19.08], [2.837, 2.792, 14.531], [4.336, 2.217, 18.94], [2.906, 0.468, 20.922], [5.628, 0.468, 21.119], [9.409, 0.466, 22.51], [0.378, 0.468, 21.115], [1.492, 5.719, 21.405], [3.355, 7.53, 18.708], [5.303, 2.217, 22.936], [6.744, 9.217, 21.408], [8.298, 0.62, 18.87], [5.63, 7.467, 21.118], [9.406, 3.967, 22.513], [8.112, 9.22, 22.884], [8.287, 7.329, 18.837], [2.904, 3.968, 20.925], [0.054, 5.718, 22.934], [1.737, 9.272, 19.128], [0.825, 2.019, 12.372], [3.301, 1.252, 15.583], [0.287, 5.379, 12.138], [7.835, 3.688, 14.24], [6.044, 5.398, 15.315], [3.172, 3.033, 12.165], [10.249, 3.331, 13.903], [8.839, 5.747, 11.75], [7.48, 1.1, 17.087], [8.657, 7.726, 15.76], [4.473, 3.93, 14.992], [7.649, 8.028, 10.164], [9.85, 0.04, 17.735], [8.758, 6.041, 14.761], [5.825, 9.226, 17.235], [9.556, 5.713, 19.203]]}, "structure_after_r2SCAN": {"cell_angstrom": [10.5, 10.5, 28.0], "elements": "O O O O O O O O O Si O O Si Si O Si Si Si O O O O O O O Si O O O O O Si O O O O O O O O O O Si Si Si O Si O O O Si O O O Si Si O O Si Si Si O Si O Si Si O O Si O Si Si O Hf O O O O O O O Hf Hf O O O Hf Hf O Hf O O O Hf Hf O Hf O O O Hf O O O O O O Hf O O O O Hf O O Hf O Hf Hf O O O O Hf O Hf O O O O O Hf O Hf Hf O Hf Hf O Hf O Hf O O O O Mg O O O La La Mg O Mg Mg Mg O O Mg O", "tags": "10010001001010111010110111011000110111100011001000000010111011111011000022212112122111212112221111111212121121222111112212211211122222122122212211111111111111111", "positions_angstrom": [[0.989, 0.957, 9.884], [7.977, 2.748, 6.691], [0.426, 9.484, 7.274], [3.499, 9.296, 12.116], [2.584, 2.646, 5.564], [4.185, 0.449, 6.025], [9.515, 9.741, 5.087], [1.718, 5.581, 9.763], [2.039, 4.202, 7.59], [7.746, 1.691, 7.887], [0.235, 10.01, 11.891], [6.371, 1.012, 7.43], [4.339, 10.41, 11.223], [0.568, 9.525, 5.647], [4.617, 4.806, 13.201], [5.466, 5.576, 9.283], [1.296, 6.278, 11.156], [9.56, 9.828, 8.061], [5.963, 7.215, 9.318], [1.297, 8.131, 5.15], [8.419, 6.294, 9.885], [6.945, 2.269, 12.066], [8.597, 4.931, 5.45], [8.819, 8.057, 11.796], [7.508, 2.257, 9.396], [2.46, 1.363, 9.311], [0.085, 3.268, 6.062], [7.093, 5.75, 12.617], [5.274, 5.054, 10.794], [8.351, 9.051, 7.306], [9.152, 0.88, 7.891], [5.559, 10.349, 6.683], [3.519, 0.206, 9.846], [0.683, 7.704, 10.714], [2.138, 6.81, 7.326], [5.636, 9.524, 10.505], [9.4, 9.257, 9.598], [6.072, 2.21, 14.723], [9.182, 1.305, 11.061], [9.245, 4.48, 8.034], [2.243, 1.184, 7.716], [7.773, 6.522, 7.401], [5.501, 5.714, 12.262], [3.666, 7.796, 11.587], [9.147, 3.828, 6.525], [1.614, 5.299, 5.267], [7.292, 2.27, 13.656], [8.038, 7.598, 5.064], [1.598, 0.23, 5.314], [6.657, 4.666, 8.661], [1.607, 3.85, 6.072], [4.051, 5.562, 8.584], [10.165, 6.702, 6.43], [6.602, 9.758, 5.543], [8.117, 2.516, 10.903], [1.216, 6.734, 5.99], [4.561, 1.099, 12.22], [5.103, 7.278, 12.141], [4.994, 8.571, 9.301], [2.69, 1.112, 6.147], [7.627, 5.341, 14.138], [2.634, 6.656, 12.014], [10.059, 8.784, 11.096], [3.638, 7.944, 9.931], [0.243, 1.045, 11.317], [8.066, 5.465, 8.581], [2.986, 2.732, 9.9], [8.82, 3.88, 11.274], [8.619, 6.443, 6.028], [5.19, 9.317, 7.915], [2.451, 5.576, 8.338], [8.099, 9.102, 5.694], [6.415, 3.982, 20.72], [4.945, 7.482, 22.107], [3.649, 2.235, 22.482], [2.567, 4.103, 16.935], [6.092, 9.232, 22.533], [5.241, 3.915, 16.808], [5.552, 7.52, 16.942], [8.944, 3.983, 20.53], [10.618, 4.226, 16.665], [7.531, 5.732, 21.011], [2.281, 2.235, 21.008], [2.545, 2.193, 18.772], [10.344, 2.312, 18.395], [10.883, 9.187, 15.041], [2.282, 9.234, 21.005], [1.315, 5.81, 17.38], [0.843, 2.232, 22.534], [3.973, 0.432, 18.345], [8.595, 1.345, 13.896], [3.65, 9.237, 22.48], [3.648, 5.738, 22.481], [4.945, 0.482, 22.11], [9.185, 4.012, 18.338], [5.382, 0.534, 16.673], [3.941, 3.947, 18.438], [8.109, 9.24, 15.493], [2.54, 5.748, 18.918], [10.652, 7.598, 17.142], [9.453, 0.157, 15.314], [3.695, 7.484, 20.523], [2.71, 0.475, 16.579], [6.09, 5.731, 22.533], [7.783, 3.947, 16.94], [8.899, 5.735, 22.487], [7.772, 2.248, 18.899], [6.522, 2.266, 17.141], [1.165, 3.984, 20.721], [2.672, 7.395, 16.787], [1.166, 7.484, 20.72], [0.843, 9.234, 22.533], [10.196, 7.483, 22.113], [10.848, 1.816, 15.377], [5.084, 9.313, 18.647], [6.496, 5.734, 17.158], [7.765, 5.722, 18.91], [1.534, 9.173, 16.717], [4.944, 3.981, 22.111], [8.945, 0.484, 20.528], [8.164, 6.878, 16.757], [8.901, 2.235, 22.488], [8.946, 7.482, 20.529], [1.337, 2.421, 17.007], [5.026, 5.697, 18.628], [7.532, 2.234, 21.013], [8.123, 9.233, 18.686], [3.291, 2.718, 14.476], [5.098, 2.193, 18.63], [3.695, 0.484, 20.524], [6.417, 0.484, 20.721], [10.198, 0.482, 22.111], [1.166, 0.484, 20.717], [2.28, 5.735, 21.007], [4.077, 7.564, 18.357], [6.092, 2.232, 22.537], [7.533, 9.233, 21.01], [9.083, 0.628, 18.472], [6.419, 7.482, 20.72], [10.195, 3.983, 22.114], [8.9, 9.236, 22.486], [9.07, 7.332, 18.421], [3.692, 3.984, 20.526], [0.842, 5.734, 22.535], [2.483, 9.26, 18.719], [0.963, 2.1, 12.303], [4.199, 1.139, 15.12], [0.407, 5.38, 12.115], [7.984, 3.745, 14.009], [6.373, 5.523, 15.09], [3.317, 3.038, 12.15], [10.37, 3.492, 13.846], [8.976, 5.804, 11.684], [8.164, 1.033, 16.736], [9.299, 7.686, 15.308], [4.77, 3.978, 14.92], [7.63, 8.051, 10.252], [10.519, -0.12, 17.334], [9.074, 6.011, 14.233], [6.596, 9.245, 16.93], [10.332, 5.683, 18.756]]}, "run_times": ["melt and quench of 2 cells with the learned potential PET-MAD, 64 runs (161 atoms): 1,964 to 5,217 s each on 4 vCPUs (AMD EPYC, Intel Xeon).", "r²SCAN relaxation, 127 runs (161 atoms): 102 to 968 s each on 16 vCPUs (AMD EPYC, Intel Xeon).", "HSE06 single point, 4 runs (161 atoms): 380 to 702 s each on 16 vCPUs (AMD EPYC, Intel Xeon)."]}